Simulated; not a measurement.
{"formula": "Fr4RbBr5", "space_group": "Immm", "property": "band gap", "method": {"name": "HSE06, without phonons or spin–orbit coupling, but for the values that name the coupling", "program": "dft"}, "notes": ["The change that spin–orbit coupling makes to the gap is from HSE06 made self-consistent with it.", "Coordinates of k are in the reciprocal axes of the conventional cell.", "The remaining notes are on the crystal's structure and ground state.", "Nearly all the compounds of Fr from which the hull is built are copies of like elements' compounds, so a missing competing phase is likelier than usual."], "values": {"band_gap_eV": 5.06, "gap_type": "direct", "valence_top_at": "Γ", "conduction_bottom_at": "Γ", "least_direct_gap_eV": 5.06, "band_gap_with_spin_orbit_eV": 4.79, "gap_type_with_spin_orbit": "indirect", "least_direct_gap_with_spin_orbit_eV": 4.88}, "structure": {"cell": {"a": 5.102, "b": 7.28, "c": 25.835}, "sites": [["Fr", "4i", 0, 0, 0.1945], ["Fr", "4i", 0, 0, 0.3998], ["Rb", "2a", 0, 0, 0], ["Br", "2d", 0.5, 0, 0.5], ["Br", "4j", 0.5, 0, 0.0903], ["Br", "4j", 0.5, 0, 0.2965]], "relaxed_in": "r²SCAN+rVV10", "starting_structure": "a guess, made by putting other elements into another crystal's structure, with its cell estimated from like compounds, by learned potentials and a fit to DFT's volumes"}, "ground_state": {"method": "r²SCAN+rVV10", "program": "dft", "energy_above_hull_meV_per_atom": 51, "band_gap_eV": 4.38, "band_gap_with_spin_orbit_eV": 4.14, "magnetic_order": "none"}, "notes_on_the_results": {"notes": ["The valence bands are as high at the zone-boundary point k = (0, 0, 1), to within 0.01 eV."], "on_the_method": {"known_error": "In our tests on ten ionic halides to which it gave 4 to 6 eV, HSE06 was 1.1 to 2.6 eV narrower than the measured band gap."}}, "run_times": {"this_property": ["HSE06 single point with band energies, 2 runs (10 atoms, 15 k-points): 9 s (bands at 2 k-points) and 23 s (bands at 6 k-points) on 16 vCPUs.", "HSE06+SOC single point with band energies (10 atoms, 15 k-points, bands at 2 k-points): 17 min on 32 vCPUs (Intel Xeon).", "Together these used 9.1 vCPU-hours."]}}